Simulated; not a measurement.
{"formula": "Ga5O7(OH)", "space_group": "P6_3mc", "property": "band gap", "method": {"name": "HSE06, without phonons or spin–orbit coupling, but for the values that name the coupling", "program": "dft"}, "structure": {"cell": {"a": 5.824, "c": 9.063}, "sites": [["Ga", "2b", "1/3", "2/3", 0], ["Ga", "2b", "1/3", "2/3", 0.3829], ["Ga", "6c", 0.1661, 0.8339, 0.6795], ["O", "2a", 0, 0, 0.0579], ["O", "2b", "1/3", "2/3", 0.7912], ["O", "6c", 0.165, 0.835, 0.2826], ["O", "6c", 0.4849, 0.5151, 0.5433], ["H", "2a", 0, 0, 0.4502]], "relaxed_in": "r²SCAN", "starting_structure": "a calculated one from the Materials Cloud three-dimensional crystals database, as copied in the data set Massive Atomic Diversity"}, "values": {"band_gap_eV": 4.36, "gap_type": "direct", "valence_top_at": "Γ", "conduction_bottom_at": "Γ", "least_direct_gap_eV": 4.36, "band_gap_with_spin_orbit_eV": 4.35}, "ground_state": {"method": "r²SCAN", "program": "dft", "energy_above_hull_meV_per_atom": 10, "band_gap_eV": 3.21, "magnetic_order": "none"}, "notes_on_the_results": {"notes": ["The gap with spin–orbit coupling is HSE06's, less the 0.01 eV that the coupling takes from the gap in r²SCAN on this structure."], "on_the_method": {"known_error": "In our tests on crystals other than halides to which it gave 4 to 6 eV, HSE06 missed 14 measured band gaps by 0.4 eV on average, nearly always too narrow, and 28 edges of absorption by as much, either way."}}, "run_times": {"this_property": ["HSE06 single point with band energies (28 atoms, 32 k-points, bands at 2 k-points): 47 s on 16 vCPUs (AMD EPYC).", "r²SCAN+SOC single point with band energies (28 atoms, 48 k-points, with a search for the band edges over many further k-points): 43 s on 16 vCPUs (AMD EPYC).", "Together these used 24 vCPU-minutes.", "Of these, the runs added for a study of the band edges with spin–orbit coupling (methods run: r²SCAN+SOC) used 11 vCPU-minutes.", "A calculation may also rest on runs that weren't added for it."]}}